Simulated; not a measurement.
{"formula": "YIn3S6", "space_group": "P2_1/m", "property": "point defect", "of": {"defect": "Mg on In's site", "site": ["In", "2e", 0.5962, 0.25, 0.1692]}, "method": {"name": "HSE06 supercell at one k-point, with the atoms held where r²SCAN left them after a search in PBEsol, and corrected for its size", "program": "VASP 6.6.1, with our DFT code for the band gap and the permittivities, and pydefect 0.10.1 for the correction", "known_error": "Only two deep acceptors' levels were checked, which were 0.06 and 0.13 eV deeper than measured; it binds localised holes less deeply than our study in r²SCAN, by up to 2 eV in the widest gaps."}, "notes": ["This Mg has no valence electron left to give once the defect's charge is −1, so at +1 the further holes are on the host's atoms. Only the nearest neighbours are listed, so longer bonds may be left out.", "The remaining notes are on the crystal's structure and ground state.", "The gap in r²SCAN is typically 20 to 30% too narrow, by our tests."], "values": {"host_band_gap_eV": 1.98, "stable_charges": [1, -1], "further_charges_may_be_stable": true, "transition_levels": [{"charges": "+1/-1", "above_valence_band_eV": 0.3, "below_conduction_band_eV": 1.68}]}, "structure": {"cell": {"a": 10.85, "b": 3.852, "c": 11.221, "beta": 111.95}, "sites": [["Y", "2e", 0.2019, 0.25, 0.051], ["In", "2e", 0.334, 0.25, 0.4387], ["In", "2e", 0.5962, 0.25, 0.1692], ["In", "2e", 0.9824, 0.25, 0.7048], ["S", "2e", 0.1049, 0.25, 0.4515], ["S", "2e", 0.2396, 0.25, 0.7976], ["S", "2e", 0.5616, 0.25, 0.3961], ["S", "2e", 0.5895, 0.25, 0.9283], ["S", "2e", 0.7606, 0.25, 0.7449], ["S", "2e", 0.9631, 0.25, 0.101]], "relaxed_in": "r²SCAN", "starting_structure": "a calculated one from the Alexandria database"}, "ground_state": {"method": "r²SCAN", "program": "our DFT code", "energy_above_hull_meV_per_atom": 34, "magnetic_order": "none"}, "notes_on_the_results": {"notes": ["Charges from +1 to −1 were calculated, in a supercell of 60 atoms whose images lie 10.8 Å apart. There, at one mean-value k-point, away from Γ, VASP relaxed eleven defect structures with PBEsol, and then, with r²SCAN, the best at each charge that the defect held. A relaxation stops, often at its first step in the second functional, once it is predicted to gain under 4 meV more in the first or 8 meV in the second, and that gain is counted. One that runs out of steps may have up to 50 meV left. The size correction (after Kumagai and Oba) uses a static permittivity of 17 to 22 by axis. Of three sites it is on the one that is lowest at a charge of −1, by 0.13 and 0.32 eV in PBEsol. Its other charges were started only there, and on another site its levels may differ.", "VASP then ran HSE06 on three of the defect's structures and on the perfect cell, with the atoms held. Those are the states that were stable in r²SCAN or might become so, and the hybrid hasn't tested any other charge. The valence-band top is the perfect cell's highest level, moved by r²SCAN's step from its k-point to the true top, and the gap of 2.0 eV is HSE06's by our DFT code.", "As the Fermi level rises through the gap, the defect's charge goes from +1 to −1. (+1/−1) lies 0.30 eV above the valence-band top and 1.68 eV below the conduction-band bottom. It takes more than one electron at once, but there the charge 0 lies 0.02 eV higher, so near that a negative U isn't shown.", "Counting from the valence-band top, the study from r²SCAN's energies, in the same gap, has (+1/0) at 0.14 eV; (0/−1) at 0.30 eV. That study's energy at a charge of 0 isn't plain r²SCAN's, whose self-interaction tends to spread a carrier. The trapped hole's energy is taken from its orbital, as calculated in the same structure without that carrier.", "At a charge of −1, it has 6 S at 2.51 to 2.73 Å, where In had 6 S at 2.55 to 2.71 Å. At a charge of +1, it has 6 S at 2.49 to 2.94 Å, where In had 6 S at 2.55 to 2.71 Å, and lies 0.4 Å off the site, and one S atom has moved 0.8 Å off its site, and two S have formed a bond of 2.15 Å."]}, "run_times": {"this_property": ["Our DFT code, r²SCAN single point (20 atoms, 24 k-points): 14 s on 4 vCPUs (Intel Xeon 6975P-C).", "Our DFT code, HSE06 single point with band energies (20 atoms, 30 k-points, bands at 3 k-points): 3.9 min on 16 vCPUs (AMD EPYC).", "Our DFT code, r²SCAN single point with band energies (20 atoms, 48 k-points, bands at 4 k-points): 21 s on 4 vCPUs (Intel Xeon).", "Our DFT code, r²SCAN DFPT Γ-point phonons, permittivity and Born charges with their ground state (20 atoms, 40 k-points, further k-points of its own for the field's response): 5.2 min on 4 vCPUs (AMD EPYC).", "pydefect, finite-size charge corrections, 19 runs: 2 to 3 s each on 4 vCPUs (Intel Xeon), summing to 39 s.", "Its runs, timed or not, include those on the perfect crystal, and the semilocal search for the defect's structures."]}}